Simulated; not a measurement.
{"formula": "Sc6IrTe2", "space_group": "P-62m", "property": "vacancy", "of": {"defect": "Te vacancy", "charge": 0}, "method": {"name": "r²SCAN supercell, relaxed in a fixed cell", "program": "dft", "known_error": "In 25 pure metals the vacancy's energy was 0.3 eV from the measured one on average and up to 1.1 eV off; no alloy or metallic compound was checked, and of magnetic compounds only two oxides, whose O vacancies were 0.3 and 0.9 eV too high."}, "notes": ["It is in a ferromagnetic supercell of 54 atoms that repeats every 10.9 Å.", "In the compound the chemical potential of Te is at most its element's, and wherever it is lower, the vacancy costs less by as much.", "The values leave out spin–orbit coupling."], "caution": "Some of these results are doubtful; see the notes after them.", "structure": {"cell": {"a": 7.748, "c": 3.832}, "sites": [["Sc", "3f", 0.3873, 0, 0], ["Sc", "3g", 0.7597, 0, 0.5], ["Ir", "1a", 0, 0, 0], ["Te", "2d", "1/3", "2/3", 0.5]], "relaxed_in": "r²SCAN", "starting_structure": "a calculated one from the Materials Cloud three-dimensional crystals database, as copied in the data set Massive Atomic Diversity"}, "values": {"formation_energy_with_its_atom_put_in_its_element_eV": 4.01, "the_same_with_no_atom_moved_eV": 4.35, "element_as": "trigonal Te (space group P3_121)", "change_of_net_moment_muB": null}, "ground_state": {"method": "r²SCAN", "program": "dft", "energy_above_hull_meV_per_atom": 8, "magnetic_order": "ferromagnetic", "kind_of_order_is_decided_in_this_method": false}, "notes_on_the_results": {"notes": ["Relaxing moves the nearest atoms: 9 Sc by between 0.27 Å inwards and 0.12 Å outwards.", "It changes the crystal's net moment by −1.45 μB. The supercell loses most of its net moment, so a lone defect's effect on the moment may be very different.", "The vacancy is set against the supercell relaxed without it, which lies 0.18 eV under the undistorted crystal. A learned potential (PET-OMat) gave DFT its first guess, and found no other low minimum by pushing the atoms around this vacancy. From the undistorted crystal, DFT reached the same energy.", "The remaining notes are on the crystal's structure and ground state.", "The magnetic order is undecided, since the lowest states are too close to rank with confidence. DFT often gives a metal weak moments that the real one lacks, so this one's may not be real."]}, "run_times": {"this_property": ["The learned potential PET-OMat, relaxations of a supercell with a vacancy (53 atoms, 1 defect position): 32 s on 16 vCPUs (AMD EPYC).", "r²SCAN relaxation in a fixed cell, 6 runs (3×3×3 k-mesh, spin-polarised): from 3.5 min (53 atoms, 6 steps) to 6.7 min (54 atoms, 6 steps) on 16 vCPUs (AMD EPYC), summing to 33 min.", "r²SCAN single point, 5 runs: from 32 s (53 atoms, 3×3×3 k-mesh) to 6.5 min (54 atoms, 175 k-points) on 16 vCPUs (AMD EPYC), summing to 20 min.", "r²SCAN single point, 2 runs (9 atoms, 162 k-points, spin-polarised): 46 to 64 s each on 4 vCPUs (AMD EPYC).", "Together these used 14 vCPU-hours.", "Its runs, timed or not, include those on the perfect crystal, but not any shared ones behind its element's energy."]}}